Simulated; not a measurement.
{"material": "SnS₂ on HfS₂, parallel", "series": ["One layer on HfS₂, parallel, on a common lattice: the upper layer changes", "SnS₂ on one layer, parallel, on a common lattice: the lower layer changes"], "method": "Plane-wave PAW DFT in VASP, with static nuclei and a dipole correction, for a free-standing stack. It's relaxed in r²SCAN+rVV10 at 380 eV and 12×12 k-points, and again in each of rev-vdW-DF2, optB86b-vdW and LDA, on that method's own lattice. The layers are strained to one lattice, at which their tensions cancel, so there is no moiré. HSE06-D3(BJ) gives single points on the r²SCAN+rVV10 structures, at 350 eV and 9×9 k-points. Levels are generalised Kohn–Sham ones, on the mesh and the lines of symmetry, or for HSE06 on its mesh and at the main method's edges and valleys. Spin–orbit coupling is left out unless it's named, and starts with spin were tried in r²SCAN+rVV10. Each layer's type of structure is assumed, and it may never have been made in that form. The whole upper layer is shifted along the cell's long diagonal, and at each shift only its mean place in the plane is held. Each stacking keeps its symmetry, which in the hollows is threefold. Barriers and stresses are read from a Fourier series through those energies and slopes. Real bilayers switch by moving their walls, so the barrier gives no coercive field. The FFT grids are set by hand, so that compared runs share them, and VASP warns wherever one is under its accurate size.", "definitions": "In the eclipsed stacking the facing anions lie over each other, and the hollow ones are a third and two thirds of the cell's long diagonal from it. A stacking's letters are its planes' sites from the bottom, with capitals for the anions and a space between layers. Two layers are parallel if the sites run the same way from the first plane of each to its second. The binding energy is against the layers alone on the same lattice, per area of one interface, and a spacing is between the facing planes of atoms. The potential's step is the electrostatic potential in the vacuum above less that below, and so is positive where the dipole points up. An electron's vacuum level is that much higher below than above. The polarisation is the dipole per area, which is ε₀ times the step. The moved electrons are those that cross the middle of a gap as the layers are put together.", "known_errors": ["Against measurements, r²SCAN+rVV10's mean absolute error, as a share of their mean, is 16% for the steps of BN's and four dichalcogenides' parallel stacks of 2 to 6 layers (chiefly Wang et al., arXiv:2108.07659, and Cao et al., arXiv:2407.20303; 14 values, mostly too low; 18% in changes between like cases, with 13 of 16 the right way; mark met); 2.8% for a BN bilayer's steps up to 1.7 GPa (arXiv:2609.30491; 5 values, mostly too high; 13% in changes between like cases, with 10 of 10 the right way; mark met); 6% for the splittings at K between the layers of WSe₂ (2 values; 36% in changes between like cases, with 1 of 1 the right way; mark met); 7% for bilayers' shear modes (10 values, mostly too low; 29% in changes between like cases, with 4 of 4 the right way; mark met); 6% for their breathing modes (7 values, mostly too low; 48% in changes between like cases, with 5 of 5 the right way; mark met); 51% for a shear wall's width in WS₂ (Weston et al., arXiv:1911.12664, who don't define it; 1 value, too high; mark missed); 0.3% for hexagonal layers' lattice constants, against their bulk crystals' (11 values, mostly too high; 2.2% in changes between like cases, with 53 of 53 the right way; mark met); 1.6% for the distances between layers' middles, against their bulk crystals' (13 values, mostly too high; 3.4% in changes between like cases, with 67 of 67 the right way; mark met). The marks are our own, and were set beforehand.", "Barriers and binding energies weren't checked against measurements. In an early sample of these bilayers, the bridge's energy differs from the RPA's by 6% (40 cases, and 30% at worst) in r²SCAN+rVV10, and by 77% (40 cases, mostly above, and 124% at worst) in HSE06-D3(BJ). Neither the RPA nor HSE06-D3(BJ) has its own spacings, on which that energy depends steeply.", "The LDA has no long-range dispersion. Its binding energies in an early sample of bilayers differ from r²SCAN+rVV10's by 34% (144 cases, mostly below, and 50% at worst).", "In an early sample, Quantum ESPRESSO differs from VASP by 7% (47 cases, mostly below, and at worst −9.9 against +1.9 mV) in the step, and 11% (56 cases, mostly below, and 18% at worst) in the bridge's energy. Each such percentage is the sum of the differences' sizes over the sum of the values'. A later case can differ by more than the sample's worst.", "A Janus layer's own step differs between the codes through Quantum ESPRESSO's potentials, which were made for PBE. In one MoSSe layer its step is 11% under VASP's with PseudoDojo's and 5% over with SG15's, while harder potentials move VASP's by under 2%.", "Band edges and gaps weren't checked against measurements. These methods' gaps, HSE06's included, are usually under a free layer's quasiparticle gap."], "layers_from_the_bottom": [{"layer": "HfS₂", "structure": "octahedral (T)", "r²SCAN+rVV10": {"own_lattice_constant_A": 3.627, "strain_percent": 0.38, "size_of_its_own_step_V": 0.0}}, {"layer": "SnS₂", "structure": "octahedral (T)", "r²SCAN+rVV10": {"own_lattice_constant_A": 3.655, "strain_percent": -0.39, "size_of_its_own_step_V": 0.0}}], "symmetry": "The two hollow stackings aren't related by symmetry, so they can differ in energy, and their dipoles needn't be opposite.", "lattice_constant_A": {"r²SCAN+rVV10": 3.641, "rev-vdW-DF2": 3.645, "optB86b-vdW": 3.64, "LDA": 3.591}, "binding_energy_in_the_lower_hollow_meV_per_A2": {"r²SCAN+rVV10": 16.31, "LDA": 11.53}, "stackings": {"first hollow": {"sites": "AbC AbC", "spacing_A": {"r²SCAN+rVV10": 3.04, "rev-vdW-DF2": 2.946, "optB86b-vdW": 2.958, "LDA": 2.796}, "potential's_step_mV": {"r²SCAN+rVV10": -20.3, "rev-vdW-DF2": -54.0, "optB86b-vdW": -45.8, "LDA": -53.8, "HSE06-D3(BJ)": -26.0}, "upward_force_left_on_the_upper_layer_eV_per_A_per_cell": {"HSE06-D3(BJ)": -0.092}, "electrons_moved_up_1e12_per_cm2": {"r²SCAN+rVV10": [0.99]}, "shear_mode_of_rigid_layers_per_cm": {"r²SCAN+rVV10": 17.3, "rev-vdW-DF2": 18.0, "optB86b-vdW": 17.8, "LDA": 19.3}, "breathing_mode_of_rigid_layers_per_cm": {"r²SCAN+rVV10": 32.0, "rev-vdW-DF2": 33.0, "optB86b-vdW": 32.6, "LDA": 35.1}, "gap_eV": {"r²SCAN+rVV10": 1.538, "rev-vdW-DF2": 1.128, "rev-vdW-DF2 with spin–orbit coupling": 1.053, "optB86b-vdW": 1.135, "LDA": 0.945, "HSE06": 2.035}, "valence_and_conduction_edges_against_the_vacuum_above_eV": {"r²SCAN+rVV10": [-6.781, -5.243], "rev-vdW-DF2": [-6.636, -5.509], "rev-vdW-DF2 with spin–orbit coupling": [-6.562, -5.508], "optB86b-vdW": [-6.588, -5.453], "LDA": [-6.526, -5.581], "HSE06": [-7.082, -5.047]}, "their_places": {"r²SCAN+rVV10": ["Γ, with 99% and 1% on the layers from the bottom", "M, with 52% and 48% on the layers from the bottom"], "rev-vdW-DF2 with spin–orbit coupling": ["Γ, with 99% and 1% on the layers from the bottom", "M, with 55% and 45% on the layers from the bottom"], "HSE06": ["Γ, with 99% and 1% on the layers from the bottom", "M, with 67% and 33% on the layers from the bottom"]}}, "second hollow": {"sites": "AbC BcA", "energy_over_the_first_hollow_meV_per_cell": {"r²SCAN+rVV10": 11.06, "optB86b-vdW": 15.42, "LDA": 22.01, "HSE06-D3(BJ)": 18.66}, "spacing_A": {"r²SCAN+rVV10": 3.128, "rev-vdW-DF2": 3.053, "optB86b-vdW": 3.06, "LDA": 2.931}, "potential's_step_mV": {"r²SCAN+rVV10": -47.5, "rev-vdW-DF2": -78.3, "optB86b-vdW": -72.2, "LDA": -94.0, "HSE06-D3(BJ)": -44.8}, "upward_force_left_on_the_upper_layer_eV_per_A_per_cell": {"HSE06-D3(BJ)": -0.089}, "electrons_moved_up_1e12_per_cm2": {"r²SCAN+rVV10": [1.4]}, "shear_mode_of_rigid_layers_per_cm": {"r²SCAN+rVV10": 13.8, "rev-vdW-DF2": 13.4, "optB86b-vdW": 13.4, "LDA": 12.9}, "breathing_mode_of_rigid_layers_per_cm": {"r²SCAN+rVV10": 31.3, "rev-vdW-DF2": 31.8, "optB86b-vdW": 31.7, "LDA": 32.5}, "gap_eV": {"r²SCAN+rVV10": 1.532, "rev-vdW-DF2": 1.118, "rev-vdW-DF2 with spin–orbit coupling": 1.044, "optB86b-vdW": 1.129, "LDA": 0.949, "HSE06": 2.033}, "valence_and_conduction_edges_against_the_vacuum_above_eV": {"r²SCAN+rVV10": [-6.795, -5.263], "rev-vdW-DF2": [-6.645, -5.527], "rev-vdW-DF2 with spin–orbit coupling": [-6.571, -5.526], "optB86b-vdW": [-6.6, -5.47], "LDA": [-6.541, -5.592], "HSE06": [-7.089, -5.057]}, "their_places": {"r²SCAN+rVV10": ["Γ, with 99% and 1% on the layers from the bottom", "M, with 48% and 52% on the layers from the bottom"], "rev-vdW-DF2 with spin–orbit coupling": ["Γ, with 99% and 1% on the layers from the bottom", "M, with 46% and 54% on the layers from the bottom"], "HSE06": ["Γ, with 99% and 1% on the layers from the bottom", "M, with 62% and 38% on the layers from the bottom"]}}, "bridge": {"sites": "midway between the hollows", "energy_over_the_first_hollow_meV_per_cell": {"r²SCAN+rVV10": 18.96, "LDA": 24.9, "HSE06-D3(BJ)": 29.82}, "spacing_A": {"r²SCAN+rVV10": 3.185, "LDA": 2.966}, "potential's_step_mV": {"r²SCAN+rVV10": -5.5, "LDA": -21.3, "HSE06-D3(BJ)": -12.0}, "upward_force_left_on_the_upper_layer_eV_per_A_per_cell": {"HSE06-D3(BJ)": -0.089}}, "eclipsed": {"sites": "AbC CaB", "energy_over_the_first_hollow_meV_per_cell": {"r²SCAN+rVV10": 71.9, "optB86b-vdW": 75.76, "LDA": 70.61, "HSE06-D3(BJ)": 111.18}, "spacing_A": {"r²SCAN+rVV10": 3.667, "rev-vdW-DF2": 3.565, "optB86b-vdW": 3.566, "LDA": 3.478}, "potential's_step_mV": {"r²SCAN+rVV10": 76.5, "rev-vdW-DF2": 90.2, "optB86b-vdW": 90.4, "LDA": 131.7, "HSE06-D3(BJ)": 54.7}, "upward_force_left_on_the_upper_layer_eV_per_A_per_cell": {"HSE06-D3(BJ)": -0.078}}}, "sliding_between_the_hollows": {"change_in_the_step_from_the_first_to_the_second_mV": {"r²SCAN+rVV10": -27.2, "rev-vdW-DF2": -24.4, "optB86b-vdW": -26.4, "LDA": -40.2, "HSE06-D3(BJ)": -18.8}, "half_the_change_in_polarisation_pC_per_m": {"r²SCAN+rVV10": 0.12, "rev-vdW-DF2": 0.108, "optB86b-vdW": 0.117, "LDA": 0.178, "HSE06-D3(BJ)": 0.083}, "methods_agree_on_that_change's_sign": "yes", "methods_agree_on_the_lower_hollow": "yes", "barrier_from_the_lower_hollow_meV_per_cell": {"r²SCAN+rVV10": 19.43, "LDA": 26.93}, "barrier_from_the_lower_hollow_meV_per_A2": {"r²SCAN+rVV10": 1.693, "LDA": 2.412}, "barrier_from_the_higher_hollow_meV_per_cell": {"r²SCAN+rVV10": 8.37, "LDA": 4.93}, "largest_shear_stress_out_of_the_lower_hollow_MPa": {"r²SCAN+rVV10": 364.0, "optB86b-vdW": 403.0, "LDA": 479.0}}, "r²SCAN+rVV10_along_the_long_diagonal": {"shift_from_the_eclipsed_stacking_A": [0.0, 1.051, 2.102, 2.627, 3.153, 3.678, 4.204, 5.255], "energy_meV_per_cell": [71.9, 45.82, 0.0, 9.59, 18.96, 16.69, 11.06, 47.5], "spacing_A": [3.667, 3.41, 3.04, 3.113, 3.185, 3.171, 3.128, 3.428], "potential's_step_mV": [76.5, 49.9, -20.3, -7.3, -5.5, -27.1, -47.5, 40.6]}, "r²SCAN+rVV10_structure_in_the_first_hollow": {"cell_A": [[3.153, -1.8204, 0.0], [3.153, 1.8204, 0.0], [0.0, 0.0, 24.0]], "fractional_positions": {"S": "0.0000 0.0000 0.3156; 0.6667 0.6667 0.4350; 0.0000 0.0000 0.5617; 0.6667 0.6667 0.6844", "Hf": "0.3333 0.3333 0.3753", "Sn": "0.3333 0.3333 0.6230"}}, "run_times": ["r²SCAN+rVV10 relaxation in VASP, 13 runs (3 to 6 atoms): 53 to 652 s each on 8 vCPUs (AMD EPYC, Intel Xeon).", "r²SCAN+rVV10 relaxation in VASP, 8 runs (3 to 6 atoms): 103 to 821 s each on 16 vCPUs (AMD EPYC).", "r²SCAN+rVV10 single point and bands in VASP, 2 runs (6 atoms): 328 to 362 s each on 16 vCPUs (AMD EPYC).", "r²SCAN+rVV10 single points in VASP, 2 runs (6 atoms): 365 to 702 s each on 8 vCPUs (AMD EPYC).", "rev-vdW-DF2 relaxation in VASP, 18 runs (3 to 6 atoms): 22 to 793 s each on 8 vCPUs (AMD EPYC, Intel Xeon).", "rev-vdW-DF2 single point and bands in VASP, 2 runs (6 atoms): 82 to 214 s each on 8 vCPUs (AMD EPYC).", "rev-vdW-DF2 single point and bands with spin–orbit coupling in VASP, 2 runs (6 atoms): 320 to 478 s each on 16 vCPUs (AMD EPYC).", "rev-vdW-DF2 single points in VASP, 2 runs (6 atoms): 321 to 324 s each on 8 vCPUs (AMD EPYC).", "optB86b-vdW relaxation in VASP, 18 runs (3 to 6 atoms): 35 to 529 s each on 8 vCPUs (AMD EPYC, Intel Xeon).", "optB86b-vdW single point and bands in VASP, 2 runs (6 atoms): 160 to 224 s each on 8 vCPUs (AMD EPYC).", "optB86b-vdW single points in VASP, 2 runs (6 atoms): 324 to 392 s each on 8 vCPUs (AMD EPYC).", "LDA relaxation in VASP, 18 runs (3 to 6 atoms): 13 to 707 s each on 8 vCPUs (AMD EPYC, Intel Xeon).", "LDA single point and bands in VASP, 2 runs (6 atoms): 79 to 98 s each on 8 vCPUs (AMD EPYC).", "LDA single points in VASP, 2 runs (6 atoms): 126 to 229 s each on 8 vCPUs (AMD EPYC).", "HSE06-D3(BJ) single point in VASP, 4 runs (6 atoms): 1,262 to 1,695 s each on 32 vCPUs (AMD EPYC).", "r²SCAN+rVV10 single points with spin in VASP, 2 runs (6 atoms): 321 to 348 s each on 8 vCPUs (AMD EPYC, Intel Xeon).", "r²SCAN+rVV10 single points of the layers, together and alone, in VASP, 2 runs (6 atoms): 273 to 276 s each on 8 vCPUs (AMD EPYC)."]}